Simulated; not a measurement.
{"subject": "Diffusion of Sn along the Σ3 (112)[1-10] symmetric tilt boundary of Ir (fcc)", "series": ["Solutes and the host's own atoms diffusing along the Σ3 (112)[1-10] symmetric tilt boundary of Ir (fcc), in which the moving element changes", "Diffusion of Sn along grain boundaries of Ir (fcc), in which the boundary changes", "Diffusion of Sn along the Σ3 (112)[1-10] symmetric tilt boundary of metals, in which the host changes"], "method": "Plane-wave PAW r²SCAN, at a cutoff of 570 eV, with no spin–orbit coupling, zero-point energy, tunnelling or entropy. The periodic cell has 128 sites and one defect, 8.6 Å from its images. Its size is fixed, as are the atoms at its second boundary, 12.8 Å away. The perfect crystal's cell has 108 sites, and meshes that are about as dense. A learned potential proposed the defect's forms and the hops between them, some of several atoms at once, within about 4.5 Å of the boundary. An optimiser of ours then relaxed on r²SCAN's forces the forms that might be lowest, and the forms and saddles of the lowest routes, aiming at 0.03 eV/Å, on 5 k-points and with a Gaussian smearing of 0.25 eV. Those runs had no spin. It passed by those of the host's hops that the potential, corrected by the case's DFT results, put about 0.3 eV or more under their route's top. Hops in which atoms pass from site to site in a ring round the cell were left out. Each relaxed hop was traced from end to end, in steps that move no atom by more than about 1 Å, so a short one may have no points but its ends and its top. No frequencies were calculated. Each energy is a single point on 31 k-points, with a search for lower electronic states, extrapolated from a smearing of 0.15 eV. There the program solves a few k-points and interpolates to the rest, and the search's trials take a coarser mesh. The other methods are such single points on r²SCAN's deciding structures, on 31 k-points, scaled to their own volume of Ir: PBEsol (330 eV, lengths × 0.9959) and RPBE (330 eV, lengths × 1.011). Lengths, charges and moments are r²SCAN's. A route is a chain of hops that carries Sn on without end, at least partly along the named direction, and its migration barrier is its highest point over that defect's lowest form. A guest and its vacancy or extra atom travel together, within about half the cell's width, so routes on which they part are left out. Each activation energy counts from the lowest state in its own cell, so where the boundary binds the mover it can have a higher one than the crystal and still carry more. An activation energy adds the cost of forming that defect from the lowest state of Sn in the same cell, with the host's atoms taken from or given to the perfect crystal.", "known_errors": "In random cases without a gap, a second search, twice as hard and on another potential, changed the easiest direction's value by 0.03 eV on average (2% of the mean value), and by over 0.1 eV in 4 of 32, and the other direction's by 0.02 eV on average (1% of the mean value), and by over 0.1 eV in 3 of 32. In tests, mostly of metals' grain boundaries, a new search in a cell of about twice the area changed the easiest direction's value by 0.15 eV on average (8% of the mean value), and by over 0.1 eV in 7 of 12, and the other direction's by 0.13 eV on average (6% of the mean value), and by over 0.1 eV in 3 of 11. One ordered boundary or interface at 0 K isn't a real one, which is more disordered and has many routes.", "lab_check": "This sort missed its lab check, of activation energies in metals. Differences between guests in one metal were off by 0.41 eV, or 148% of their measured size. Differences between metals' self-diffusion were off by 0.50 eV, or 54% of their measured size. Most guests' measurements are of the triple product, which includes segregation, and were compared with the route's top over the guest in the perfect crystal. The median of three of our higher-energy boundaries stood for a polycrystal. Each was taken in its easiest direction, though a real polycrystal needs the harder ones too.", "clean_boundary": {"method": "r²SCAN", "crystal": "fcc", "sigma": 3, "disorientation_deg": 60.0, "energy_J_m2": 0.97, "excess_volume_A": 0.23, "work_of_separation_J_m2": 4.98, "roomiest_hole_radius_A": 2.07, "roomiest_hole_radius_in_the_bulk_A": 1.92, "repeat_in_coincidence_cells": 1, "found_by": "A search of 2,336 trials on interatomic potentials, ranked by the learned PET-MAD, varied the grains' slide, the boundary's number of atoms and its repeat, at the crystal's composition. r²SCAN relaxed the lowest candidates, and this is the lowest of those that ended soundly, or the simplest that ties with it."}, "in_the_perfect_crystal": [{"defect": "Sn on a site", "searched": {"PET-MAD": {"starts": 5, "forms": 1}, "r²SCAN": {"forms": 1}}, "forms": [{"form": "A", "Sn": {"neighbours_A": {"Ir": [2.76, 2.76, 2.76, 2.76, 2.76, 2.76, 2.76, 2.76, 2.76, 2.76, 2.76, 2.76]}, "next_atom_beyond_those_A": 3.84, "Voronoi_volume_A3": 14.9, "from_the_nearest_Ir_site_A": 0.0, "Bader_charge_e": 1.2}, "over_the_lowest_form_eV": {"r²SCAN": 0.0}}], "lowest_form_over_the_lowest_state_of_Sn_here_eV": {"r²SCAN": 0.0, "PBEsol": 0.0, "RPBE": 0.0}}, {"defect": "Sn in place of Ir, with one Ir vacancy", "searched": {"PET-MAD": {"starts": 20, "forms": 4, "paths": 8}, "r²SCAN": {"forms": 2, "paths": 2}}, "forms": [{"form": "A", "Sn": {"neighbours_A": {"Ir": [2.68, 2.68, 2.68, 2.68, 2.76, 2.76, 2.85, 2.85, 2.85, 2.85, 2.92]}, "next_atom_beyond_those_A": 3.67, "Voronoi_volume_A3": 16.5, "from_the_nearest_Ir_site_A": 0.2, "Bader_charge_e": 1.15}, "emptiest_Ir_site_before_it_was_emptied": {"neighbours_A": {"Ir": [2.72, 2.72, 2.72, 2.72, 2.72, 2.72, 2.72, 2.72, 2.72, 2.72, 2.72, 2.72]}, "next_atom_beyond_those_A": 3.84, "Voronoi_volume_A3": 14.2}, "nearest_atom_to_that_site_now_A": 2.52, "Sn_to_that_A": 2.52, "over_the_lowest_form_eV": {"r²SCAN": 0.0}}, {"form": "B", "Sn": {"neighbours_A": {"Ir": [2.75, 2.76, 2.76, 2.76, 2.76, 2.77, 2.77, 2.77, 2.77, 2.77, 2.78, 2.78]}, "next_atom_beyond_those_A": 3.83, "Voronoi_volume_A3": 15.0, "from_the_nearest_Ir_site_A": 0.01, "Bader_charge_e": 1.18}, "emptiest_Ir_site_before_it_was_emptied": {"neighbours_A": {"Ir": [2.72, 2.72, 2.72, 2.72, 2.72, 2.72, 2.72, 2.72, 2.72, 2.72, 2.72, 2.72]}, "next_atom_beyond_those_A": 3.84, "Voronoi_volume_A3": 14.2}, "nearest_atom_to_that_site_now_A": 2.64, "Sn_to_that_A": 4.7, "over_the_lowest_form_eV": {"r²SCAN": 0.46}}], "lowest_form_over_the_lowest_state_of_Sn_here_eV": {"r²SCAN": 1.21, "PBEsol": 1.41, "RPBE": 1.12}, "main_hops": [{"hop": 1, "between_forms": ["A", "A"], "atoms_that_move_A": [["Sn", 2.32]], "Sn_at_the_top": {"neighbours_A": {"Ir": [2.5, 2.51, 2.51, 2.51]}, "next_atom_beyond_those_A": 3.02, "Voronoi_volume_A3": 18.4, "Bader_charge_e": 1.15}, "top_over_its_two_ends_eV": {"r²SCAN": [0.81, 0.81]}, "top_over_the_lowest_form_eV": {"r²SCAN": 0.81}}, {"hop": 2, "between_forms": ["A", "B"], "atoms_that_move_A": [["Ir", 2.61]], "Ir_at_the_top": {"neighbours_A": {"Ir": [2.48, 2.49, 2.49, 2.5, 2.87, 2.91, 2.94, 2.95]}, "next_atom_beyond_those_A": 3.42, "Voronoi_volume_A3": 17.7, "Bader_charge_e": 0.06}, "top_over_its_two_ends_eV": {"r²SCAN": [2.67, 2.21]}, "top_over_the_lowest_form_eV": {"r²SCAN": 2.67}}], "lowest_route_in_any_direction": {"hops_in_a_repeat": 7, "repeat_A": 2.72, "highest_hop": 2, "migration_barrier_eV": {"r²SCAN": 2.67, "PBEsol": 2.8, "RPBE": 2.5}}}, {"defect": "Sn as an interstitial, or on a site beside an interstitial Ir atom", "not_calculated": "The learned potential put this defect's forms, and any routes that it found, over 1 eV above another's."}], "at_the_boundary": [{"defect": "Sn on a site", "searched": {"PET-MAD": {"starts": 22, "forms": 6}, "r²SCAN": {"forms": 2}}, "forms": [{"form": "A", "Sn": {"height_A": 0.51, "neighbours_A": {"Ir": [2.65, 2.65, 2.74, 2.74, 2.77, 2.77, 2.78, 2.78, 2.79, 2.84]}, "next_atom_beyond_those_A": 3.48, "Voronoi_volume_A3": 16.3, "from_the_nearest_Ir_site_A": 0.04, "Bader_charge_e": 1.11}, "over_the_lowest_form_eV": {"r²SCAN": 0.0}}, {"form": "B", "Sn": {"height_A": 1.82, "neighbours_A": {"Ir": [2.65, 2.74, 2.76, 2.76, 2.77, 2.77, 2.77, 2.77, 2.94, 2.94, 3.01]}, "next_atom_beyond_those_A": 3.61, "Voronoi_volume_A3": 16.5, "from_the_nearest_Ir_site_A": 0.21, "Bader_charge_e": 1.12}, "over_the_lowest_form_eV": {"r²SCAN": 0.02}}], "lowest_form_over_the_lowest_state_of_Sn_here_eV": {"r²SCAN": 0.0, "PBEsol": 0.0, "RPBE": 0.0}}, {"defect": "Sn in place of Ir, with one Ir vacancy", "searched": {"PET-MAD": {"starts": 148, "forms": 139, "paths": 647}, "r²SCAN": {"forms": 11, "paths": 8, "further_tops_looked_at": 5}}, "forms": [{"form": "A", "Sn": {"height_A": 1.09, "neighbours_A": {"Ir": [2.61, 2.65, 2.65, 2.79, 2.79, 2.99, 2.99, 3.16, 3.16, 3.34, 3.35]}, "next_atom_beyond_those_A": 3.68, "Voronoi_volume_A3": 19.4, "from_the_nearest_Ir_site_A": 1.25, "Bader_charge_e": 1.09}, "emptiest_Ir_site_before_it_was_emptied": {"height_A": 0.54, "neighbours_A": {"Ir": [2.62, 2.62, 2.67, 2.67, 2.69, 2.69, 2.69, 2.72, 2.72, 2.77]}, "next_atom_beyond_those_A": 3.5, "Voronoi_volume_A3": 15.2}, "nearest_atom_to_that_site_now_A": 1.52, "Sn_to_that_A": 1.52, "over_the_lowest_form_eV": {"r²SCAN": 0.0}}, {"form": "B", "Sn": {"height_A": 0.52, "neighbours_A": {"Ir": [2.59, 2.67, 2.7, 2.71, 2.79, 2.79, 2.82, 2.84, 2.92]}, "next_atom_beyond_those_A": 3.48, "Voronoi_volume_A3": 17.9, "from_the_nearest_Ir_site_A": 0.16, "Bader_charge_e": 1.06}, "emptiest_Ir_site_before_it_was_emptied": {"height_A": 0.54, "neighbours_A": {"Ir": [2.62, 2.62, 2.67, 2.67, 2.69, 2.69, 2.69, 2.72, 2.72, 2.77]}, "next_atom_beyond_those_A": 3.5, "Voronoi_volume_A3": 15.2}, "nearest_atom_to_that_site_now_A": 2.56, "Sn_to_that_A": 2.56, "over_the_lowest_form_eV": {"r²SCAN": 0.7}}, {"form": "C", "Sn": {"height_A": 1.78, "neighbours_A": {"Ir": [2.66, 2.7, 2.75, 2.76, 2.76, 2.76, 2.77, 2.78, 2.96, 2.97, 3.03]}, "next_atom_beyond_those_A": 3.57, "Voronoi_volume_A3": 16.5, "from_the_nearest_Ir_site_A": 0.25, "Bader_charge_e": 1.11}, "emptiest_Ir_site_before_it_was_emptied": {"height_A": 1.37, "neighbours_A": {"Ir": [2.62, 2.62, 2.67, 2.69, 2.69, 2.69, 2.69, 2.69, 2.69, 2.72, 2.72]}, "next_atom_beyond_those_A": 3.75, "Voronoi_volume_A3": 14.3}, "nearest_atom_to_that_site_now_A": 2.55, "Sn_to_that_A": 3.57, "over_the_lowest_form_eV": {"r²SCAN": 0.87}}, {"form": "D", "Sn": {"height_A": 0.52, "neighbours_A": {"Ir": [2.66, 2.67, 2.71, 2.74, 2.76, 2.77, 2.78, 2.79, 2.81, 2.84]}, "next_atom_beyond_those_A": 3.45, "Voronoi_volume_A3": 16.3, "from_the_nearest_Ir_site_A": 0.04, "Bader_charge_e": 1.12}, "emptiest_Ir_site_before_it_was_emptied": {"height_A": 2.01, "neighbours_A": {"Ir": [2.69, 2.69, 2.69, 2.72, 2.72, 2.72, 2.72, 2.74, 2.74, 2.77, 2.8]}, "next_atom_beyond_those_A": 3.81, "Voronoi_volume_A3": 15.3}, "nearest_atom_to_that_site_now_A": 2.59, "Sn_to_that_A": 3.86, "over_the_lowest_form_eV": {"r²SCAN": 0.9}}, {"form": "E", "Sn": {"height_A": 1.79, "neighbours_A": {"Ir": [2.65, 2.72, 2.75, 2.76, 2.77, 2.77, 2.78, 2.79, 2.95, 2.96, 3.01]}, "next_atom_beyond_those_A": 3.54, "Voronoi_volume_A3": 16.5, "from_the_nearest_Ir_site_A": 0.24, "Bader_charge_e": 1.12}, "emptiest_Ir_site_before_it_was_emptied": {"height_A": 0.54, "neighbours_A": {"Ir": [2.62, 2.62, 2.67, 2.67, 2.69, 2.69, 2.69, 2.72, 2.72, 2.77]}, "next_atom_beyond_those_A": 3.5, "Voronoi_volume_A3": 15.2}, "nearest_atom_to_that_site_now_A": 2.53, "Sn_to_that_A": 3.76, "over_the_lowest_form_eV": {"r²SCAN": 1.0}}, {"form": "F", "Sn": {"height_A": 1.25, "neighbours_A": {"Ir": [2.64, 2.65, 2.67, 2.71, 2.76, 2.77, 2.78, 2.8, 2.8, 2.82, 2.82]}, "next_atom_beyond_those_A": 3.69, "Voronoi_volume_A3": 15.4, "from_the_nearest_Ir_site_A": 0.15, "Bader_charge_e": 1.13}, "emptiest_Ir_site_before_it_was_emptied": {"height_A": 2.01, "neighbours_A": {"Ir": [2.69, 2.69, 2.69, 2.72, 2.72, 2.72, 2.72, 2.74, 2.74, 2.77, 2.8]}, "next_atom_beyond_those_A": 3.81, "Voronoi_volume_A3": 15.3}, "nearest_atom_to_that_site_now_A": 2.63, "Sn_to_that_A": 3.67, "over_the_lowest_form_eV": {"r²SCAN": 1.27}}, {"form": "G", "Sn": {"height_A": 0.53, "neighbours_A": {"Ir": [2.66, 2.7, 2.7, 2.72, 2.72, 2.72, 2.75, 2.81, 2.83, 2.88]}, "next_atom_beyond_those_A": 3.37, "Voronoi_volume_A3": 16.5, "from_the_nearest_Ir_site_A": 0.14, "Bader_charge_e": 1.16}, "emptiest_Ir_site_before_it_was_emptied": {"height_A": 2.01, "neighbours_A": {"Ir": [2.69, 2.69, 2.69, 2.72, 2.72, 2.72, 2.72, 2.74, 2.74, 2.77, 2.8]}, "next_atom_beyond_those_A": 3.81, "Voronoi_volume_A3": 15.3}, "nearest_atom_to_that_site_now_A": 1.58, "Sn_to_that_A": 2.79, "host_atoms_well_off_their_sites": 1, "over_the_lowest_form_eV": {"r²SCAN": 1.58}}], "lowest_form_over_the_lowest_state_of_Sn_here_eV": {"r²SCAN": 0.87, "PBEsol": 1.0, "RPBE": 0.75}, "main_hops": [{"hop": 1, "between_forms": ["B", "B"], "atoms_that_move_A": [["Sn", 2.41]], "Sn_at_the_top": {"height_A": 0.53, "neighbours_A": {"Ir": [2.4, 2.5, 2.54]}, "next_atom_beyond_those_A": 2.99, "Voronoi_volume_A3": 20.2, "Bader_charge_e": 1.08}, "top_over_its_two_ends_eV": {"r²SCAN": [0.94, 0.94]}, "top_over_the_lowest_form_eV": {"r²SCAN": 1.64}}, {"hop": 2, "between_forms": ["G", "D"], "atoms_that_move_A": [["Ir", 1.62]], "Ir_at_the_top": {"height_A": 1.65, "neighbours_A": {"Ir": [2.55, 2.56, 2.71, 2.75, 2.98, 3.16, 3.16, 3.16], "Sn": [2.72]}, "next_atom_beyond_those_A": 3.24, "Voronoi_volume_A3": 18.9, "Bader_charge_e": -0.09}, "top_over_its_two_ends_eV": {"r²SCAN": [0.46, 1.14]}, "top_over_the_lowest_form_eV": {"r²SCAN": 2.04}}, {"hop": 3, "between_forms": ["E", "one that isn't listed"], "atoms_that_move_A": [["Ir", 2.44]], "Ir_at_the_top": {"height_A": 0.24, "neighbours_A": {"Ir": [2.44, 2.51, 2.53, 2.66, 2.82, 2.93]}, "next_atom_beyond_those_A": 3.14, "Voronoi_volume_A3": 18.5, "Bader_charge_e": 0.03}, "top_over_the_lowest_form_eV": {"r²SCAN": 2.2}}, {"hop": 4, "between_forms": ["C", "F"], "atoms_that_move_A": [["Sn", 3.43]], "Sn_at_the_top": {"height_A": 0.1, "neighbours_A": {"Ir": [2.48, 2.48, 2.57, 2.59, 2.63, 2.87, 3.0]}, "next_atom_beyond_those_A": 3.28, "Voronoi_volume_A3": 18.8, "Bader_charge_e": 1.12}, "top_over_its_two_ends_eV": {"r²SCAN": [1.35, 0.94]}, "top_over_the_lowest_form_eV": {"r²SCAN": 2.21}}, {"hop": 5, "between_forms": ["E", "C"], "atoms_that_move_A": [["Ir", 2.55]], "Ir_at_the_top": {"height_A": 0.59, "neighbours_A": {"Ir": [2.5, 2.53, 2.61, 2.68, 2.78, 2.79, 3.14], "Sn": [2.98]}, "next_atom_beyond_those_A": 3.24, "Voronoi_volume_A3": 18.0, "Bader_charge_e": 0.01}, "top_over_its_two_ends_eV": {"r²SCAN": [1.28, 1.42]}, "top_over_the_lowest_form_eV": {"r²SCAN": 2.29}}], "lowest_route_along_[1-10]": {"hops_in_a_repeat": 7, "repeat_A": {"[1-10]": 2.72, "[11-1]": 0.0}, "highest_hop": 2, "migration_barrier_eV": {"r²SCAN": 2.04, "PBEsol": 2.16, "RPBE": 1.93}}, "lowest_route_along_[11-1]": {"hops_in_a_repeat": 12, "repeat_A": {"[1-10]": 0.0, "[11-1]": 6.66}, "highest_hop": 5, "migration_barrier_eV": {"r²SCAN": 2.29, "PBEsol": 2.36, "RPBE": 2.14}}}, {"defect": "Sn as an interstitial, or on a site beside an interstitial Ir atom", "not_calculated": "The learned potential put this defect's forms, and any routes that it found, over 1 eV above another's."}], "result": {"in the perfect crystal": {"carried_in_r²SCAN_by": "Sn in place of Ir, with one Ir vacancy", "activation_energy_eV": {"r²SCAN": 3.88, "PBEsol": 4.21, "RPBE": 3.62}}, "along [1-10]": {"carried_in_r²SCAN_by": "Sn in place of Ir, with one Ir vacancy", "activation_energy_eV": {"r²SCAN": 2.9, "PBEsol": 3.16, "RPBE": 2.68}}, "along [11-1]": {"carried_in_r²SCAN_by": "Sn in place of Ir, with one Ir vacancy", "activation_energy_eV": {"r²SCAN": 3.15, "PBEsol": 3.36, "RPBE": 2.9}}, "segregation_energy_eV_negative_if_bound": {"r²SCAN": -0.59, "PBEsol": -0.63, "RPBE": -0.58}, "easiest_top_over_the_lowest_state_in_the_perfect_crystal_eV": {"r²SCAN": 2.32, "PBEsol": 2.54, "RPBE": 2.1}, "easiest_direction_less_the_perfect_crystal_eV": {"r²SCAN": -0.98, "PBEsol": -1.05, "RPBE": -0.94}, "agreement": "The methods agree on the sign. In r²SCAN, PBEsol and RPBE the activation energy is lower along the boundary. They span 0.11 eV, or 10% of the largest.", "with_the_segregation_energy_counted": {"about": "That difference plus the segregation energy is the change in the activation energy of the flux of Sn, while it's dilute and in equilibrium with the perfect crystal. A strongly bound one soon fills its sites, and then gains less.", "easiest_direction_less_the_perfect_crystal_eV": {"r²SCAN": -1.56, "PBEsol": -1.68, "RPBE": -1.52}, "agreement": "The methods agree on the sign. In r²SCAN, PBEsol and RPBE that flux has a lower activation energy along the boundary. They span 0.16 eV, or 10% of the largest."}, "log10_rates": {"about": "The common logarithm of (kT/h) exp(−E/kT), per second, with that activation energy as E. The prefactor is assumed, and entropies and correlation are left out, so it may be off by a few powers of ten.", "at_100_C": {"easiest direction": {"r²SCAN": -26.3, "PBEsol": -29.8, "RPBE": -23.3, "spread": 6.5}, "perfect crystal": {"r²SCAN": -39.5, "PBEsol": -44.0, "RPBE": -36.0, "spread": 8.0}}, "at_400_C": {"easiest direction": {"r²SCAN": -8.6, "PBEsol": -10.5, "RPBE": -6.9, "spread": 3.6}, "perfect crystal": {"r²SCAN": -15.9, "PBEsol": -18.4, "RPBE": -14.0, "spread": 4.4}}}}, "structures": {"of": "Sn in place of Ir, with one Ir vacancy, at the boundary, relaxed in r²SCAN", "cell_A": [[5.4376, 6.6597, 0.0], [-5.4376, 6.6597, 0.0], [0.0, 0.0, 25.5687]], "boundary_at_z_A": 12.78, "symbols": "Ir Ir Ir Ir Ir Ir Ir Ir Ir Ir Ir Ir Ir Ir Ir Ir Ir Ir Ir Ir Ir Ir Ir Ir Ir Ir Ir Ir Ir Ir Ir Ir Ir Ir Ir Ir Ir Ir Ir Ir Ir Ir Ir Ir Ir Ir Ir Ir Ir Ir Ir Ir Ir Ir Ir Ir Ir Ir Ir Ir Ir Ir Ir Ir Ir Ir Ir Ir Ir Ir Ir Ir Ir Ir Ir Ir Ir Ir Ir Ir Ir Ir Ir Ir Ir Ir Ir Ir Ir Ir Ir Ir Ir Ir Ir Ir Ir Ir Ir Ir Ir Ir Ir Ir Ir Ir Ir Ir Ir Ir Ir Ir Ir Ir Ir Ir Ir Ir Ir Ir Ir Ir Ir Ir Ir Ir Sn", "lowest_form_A": [[-0.68, 8.27, 0.54], [-2.04, 12.76, 1.37], [-2.04, 9.43, 24.2], [-0.68, 11.6, 25.03], [2.04, 1.61, 0.54], [0.68, 6.1, 1.37], [0.68, 2.77, 24.2], [2.04, 4.94, 25.03], [2.04, 8.27, 0.54], [0.68, 12.76, 1.37], [0.68, 9.43, 24.2], [2.04, 11.6, 25.03], [4.76, 8.27, 0.54], [3.4, 12.76, 1.37], [3.4, 9.43, 24.2], [4.76, 11.6, 25.03], [-0.68, 10.52, 2.01], [-2.04, 8.32, 2.84], [-0.68, 12.76, 3.69], [-2.04, 10.54, 4.39], [-0.68, 8.34, 5.22], [-2.04, 12.78, 6.04], [-0.69, 10.55, 6.74], [-2.04, 8.34, 7.56], [-0.69, 12.77, 8.38], [-2.04, 10.59, 9.08], [-0.69, 8.35, 9.93], [-0.69, 10.58, 11.38], [-2.04, 8.4, 12.24], [-2.04, 11.62, 13.37], [-0.68, 7.2, 14.15], [-2.04, 9.41, 14.83], [-0.68, 11.64, 15.64], [-2.04, 7.2, 16.48], [-0.68, 9.43, 17.18], [-2.04, 11.65, 18.0], [-0.68, 7.2, 18.81], [-2.04, 9.43, 19.54], [-0.68, 11.65, 20.35], [-2.04, 7.2, 21.17], [-0.68, 9.42, 21.87], [-2.04, 11.65, 22.73], [-0.68, 7.19, 23.56], [2.04, 3.86, 2.01], [0.68, 1.67, 2.84], [2.04, 6.1, 3.69], [0.68, 3.88, 4.39], [2.04, 1.68, 5.22], [0.67, 6.12, 6.02], [2.04, 3.89, 6.74], [0.68, 1.67, 7.56], [2.05, 6.11, 8.38], [0.69, 3.92, 9.08], [2.04, 1.69, 9.93], [0.68, 6.13, 10.76], [2.04, 3.92, 11.38], [0.7, 1.77, 12.23], [0.68, 5.03, 13.33], [2.03, 0.54, 14.15], [0.67, 2.78, 14.78], [2.04, 4.98, 15.64], [0.68, 0.55, 16.48], [2.04, 2.77, 17.18], [0.68, 4.98, 18.01], [2.03, 0.54, 18.81], [0.68, 2.77, 19.53], [2.04, 4.99, 20.35], [0.68, 0.54, 21.17], [2.04, 2.76, 21.87], [0.68, 4.99, 22.73], [2.04, 0.53, 23.56], [2.04, 10.52, 2.01], [0.68, 8.33, 2.84], [2.04, 12.76, 3.7], [0.68, 10.54, 4.39], [2.04, 8.33, 5.21], [0.68, 12.78, 6.02], [2.04, 10.55, 6.75], [0.67, 8.33, 7.56], [2.03, 12.79, 8.38], [0.66, 10.58, 9.08], [2.01, 8.35, 9.91], [0.68, 12.79, 10.76], [2.04, 10.56, 11.41], [0.65, 8.43, 12.23], [0.68, 11.69, 13.33], [2.04, 7.25, 14.12], [0.69, 9.44, 14.78], [2.03, 11.64, 15.63], [0.68, 7.21, 16.48], [2.03, 9.43, 17.19], [0.68, 11.64, 18.01], [2.04, 7.2, 18.82], [0.68, 9.43, 19.54], [2.04, 11.65, 20.36], [0.68, 7.2, 21.17], [2.04, 9.42, 21.87], [0.68, 11.65, 22.73], [2.04, 7.19, 23.56], [4.76, 10.52, 2.01], [3.4, 8.32, 2.84], [4.76, 12.76, 3.7], [3.4, 10.54, 4.39], [4.75, 8.33, 5.22], [3.4, 12.79, 6.04], [4.76, 10.55, 6.75], [3.4, 8.32, 7.58], [4.76, 12.79, 8.38], [3.4, 10.56, 9.1], [4.78, 8.36, 9.91], [3.4, 12.8, 10.78], [4.75, 10.56, 11.41], [3.39, 11.67, 13.33], [4.75, 7.24, 14.12], [3.4, 9.45, 14.87], [4.76, 11.64, 15.63], [3.4, 7.23, 16.45], [4.76, 9.43, 17.19], [3.4, 11.64, 18.0], [4.75, 7.2, 18.82], [3.4, 9.43, 19.54], [4.75, 11.65, 20.36], [3.4, 7.2, 21.17], [4.76, 9.42, 21.87], [3.4, 11.65, 22.73], [4.76, 7.19, 23.56], [-2.04, 13.62, 11.7]], "top_of_the_easiest_route_A": [[-0.68, 8.27, 0.54], [-2.04, 12.76, 1.37], [-2.04, 9.43, 24.2], [-0.68, 11.6, 25.03], [2.04, 1.61, 0.54], [0.68, 6.1, 1.37], [0.68, 2.77, 24.2], [2.04, 4.94, 25.03], [2.04, 8.27, 0.54], [0.68, 12.76, 1.37], [0.68, 9.43, 24.2], [2.04, 11.6, 25.03], [4.76, 8.27, 0.54], [3.4, 12.76, 1.37], [3.4, 9.43, 24.2], [4.76, 11.6, 25.03], [-0.68, 10.52, 2.0], [-2.03, 8.33, 2.84], [-0.67, 12.76, 3.72], [-2.03, 10.54, 4.38], [-0.67, 8.34, 5.21], [-2.03, 12.79, 6.03], [-0.67, 10.56, 6.73], [-2.04, 8.34, 7.55], [-0.67, 12.79, 8.36], [-2.04, 10.58, 9.07], [-0.63, 8.41, 9.8], [-2.01, 12.8, 10.72], [-0.66, 10.6, 11.36], [-2.07, 11.7, 13.32], [-0.68, 7.17, 14.13], [-2.06, 9.46, 14.91], [-0.7, 11.64, 15.63], [-2.05, 7.22, 16.46], [-0.68, 9.42, 17.21], [-2.06, 11.64, 18.0], [-0.7, 7.19, 18.82], [-2.05, 9.43, 19.54], [-0.69, 11.65, 20.36], [-2.05, 7.2, 21.17], [-0.69, 9.42, 21.88], [-2.04, 11.65, 22.73], [-0.68, 7.19, 23.56], [2.04, 3.86, 2.0], [0.68, 1.66, 2.84], [2.04, 6.1, 3.7], [0.68, 3.89, 4.39], [2.05, 1.68, 5.2], [0.69, 6.12, 6.04], [2.04, 3.9, 6.74], [0.68, 1.68, 7.56], [2.03, 6.13, 8.4], [0.69, 3.92, 9.07], [2.06, 1.65, 9.91], [-1.24, 6.32, 11.14], [1.98, 4.03, 11.35], [0.6, 1.7, 12.22], [0.63, 5.01, 13.32], [1.98, 0.52, 14.18], [0.66, 2.78, 14.79], [2.01, 4.98, 15.62], [0.65, 0.55, 16.49], [2.01, 2.76, 17.21], [0.66, 4.98, 18.01], [2.03, 0.54, 18.82], [0.66, 2.77, 19.55], [2.03, 4.99, 20.36], [0.67, 0.54, 21.17], [2.03, 2.76, 21.88], [0.68, 4.99, 22.73], [2.03, 0.53, 23.56], [2.04, 10.52, 2.01], [0.69, 8.32, 2.84], [2.05, 12.76, 3.7], [0.69, 10.54, 4.38], [2.04, 8.34, 5.21], [0.69, 12.8, 6.04], [2.06, 10.56, 6.73], [0.7, 8.34, 7.55], [2.07, 12.8, 8.38], [0.72, 10.61, 9.06], [2.05, 8.34, 9.91], [0.71, 12.81, 10.74], [2.04, 10.58, 11.39], [0.69, 8.35, 12.16], [0.67, 11.69, 13.32], [2.01, 7.19, 14.13], [0.66, 9.43, 14.78], [2.02, 11.62, 15.64], [0.66, 7.21, 16.47], [2.02, 9.42, 17.19], [0.66, 11.64, 18.01], [2.02, 7.19, 18.81], [0.67, 9.43, 19.55], [2.03, 11.65, 20.35], [0.67, 7.2, 21.17], [2.03, 9.41, 21.88], [0.68, 11.65, 22.73], [2.03, 7.19, 23.56], [4.76, 10.52, 2.0], [3.41, 8.33, 2.83], [4.76, 12.76, 3.69], [3.4, 10.54, 4.38], [4.77, 8.34, 5.21], [3.41, 12.79, 6.03], [4.76, 10.56, 6.73], [3.41, 8.35, 7.56], [4.77, 12.78, 8.45], [3.42, 10.59, 9.09], [4.77, 8.34, 9.91], [4.77, 10.51, 11.4], [3.37, 8.38, 12.21], [3.37, 11.65, 13.35], [4.74, 7.2, 14.16], [3.37, 9.41, 14.81], [4.73, 11.62, 15.66], [3.38, 7.2, 16.48], [4.74, 9.42, 17.2], [3.38, 11.64, 18.0], [4.74, 7.19, 18.82], [3.38, 9.43, 19.54], [4.74, 11.64, 20.36], [3.39, 7.2, 21.17], [4.75, 9.42, 21.88], [3.39, 11.65, 22.73], [4.75, 7.19, 23.56], [-2.13, 8.59, 12.34]]}, "run_times": ["search for forms and paths on the learned potential PET-MAD, 13 runs (107 to 128 atoms): 2 to 4,527 s each on 8 vCPUs (AMD EPYC, Intel Xeon).", "search for forms and paths on the learned potential PET-MAD, 2 runs (127 to 129 atoms): 1,532 to 4,878 s each on 16 vCPUs (AMD EPYC, Intel Xeon).", "force constants on the learned potential PET-MAD, from which DFT's optimiser starts, 7 runs (127 to 128 atoms): 37 to 152 s each on 8 vCPUs (AMD EPYC, Intel Xeon).", "r²SCAN relaxations of forms, paths and saddles in the DFT code, 8 runs (127 to 128 atoms): 24 to 92 s each on one H100.", "r²SCAN single point, with a search for lower electronic states, in the DFT code, 19 runs (107 to 128 atoms): 47 to 69 s each on one H100.", "PBEsol stresses of the perfect crystal, for its lattice, in the DFT code (1 atoms): 5 s on 16 vCPUs (AMD EPYC).", "PBEsol single point, with a search for lower electronic states, in the DFT code, 5 runs (127 to 128 atoms): 20 to 22 s each on one H100.", "RPBE stresses of the perfect crystal, for its lattice, in the DFT code (1 atoms): 5 s on 16 vCPUs (AMD EPYC).", "RPBE single point, with a search for lower electronic states, in the DFT code, 5 runs (127 to 128 atoms): 20 to 25 s each on one H100.", "r²SCAN single point, with a search for lower electronic states, in the DFT code, 2 runs (108 to 128 atoms): 49 to 52 s each on one H200.", "PBEsol single point, with a search for lower electronic states, in the DFT code (128 atoms): 22 s on one H200.", "RPBE single point, with a search for lower electronic states, in the DFT code (128 atoms): 20 s on one H200.", "r²SCAN relaxations of forms, paths and saddles in the DFT code, 5 runs (107 to 108 atoms): 376 to 874 s each on 8 vCPUs (AMD EPYC 9755).", "PBEsol single point, with a search for lower electronic states, in the DFT code, 4 runs (107 to 108 atoms): 214 to 252 s each on 8 vCPUs (AMD EPYC, AMD EPYC 9755).", "RPBE single point, with a search for lower electronic states, in the DFT code, 4 runs (107 to 108 atoms): 233 to 444 s each on 8 vCPUs (AMD EPYC, AMD EPYC 9755)."]}